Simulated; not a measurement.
{"formula": "Ca3Fe3(AsO4)4", "space_group": "P2_1/c", "property": "effective masses", "method": {"name": "r²SCAN+U without spin–orbit coupling or phonons, as the bare bands' conductivity masses, averaged over each edge's carriers at 300 K", "program": "The DFT code and BoltzTraP2 26.3.1"}, "notes": ["A carrier's mass is the harmonic mean over directions.", "The distance to the next band is the least at one k-point, among the states within 0.1 eV of the edge.", "The moments are held in their order, which a real crystal may have lost at 300 K. Another order, even of nearly the same energy, can halve or double a heavy mass.", "Values are capped at 50 mₑ. A heavier mass is only rough, and the interpolation's noise can make it far too light.", "These masses can depend strongly on the U, and with the same U two codes differed by a quarter in one of our tests. Real carriers in such a crystal may hop as small polarons, which are left out.", "The remaining notes are on the crystal's structure and ground state.", "In our tests on oxides, the gap in r²SCAN with a U missed measured ones by 0.5 eV on average, and was about as often too wide as too narrow.", "r²SCAN+U can choose the wrong magnetic order, or give one to a crystal that really has none."], "caution": "Some of these results are doubtful; see the notes after them.", "values": {"electron_mass_mₑ": 0.51, "electron_masses_by_direction_mₑ": {"along b": 0.49, "at 22° from the normal to the bc plane": 0.51, "along [10−1]": 0.54}, "electron_density_of_states_mass_mₑ": 0.5, "effective_density_of_conduction_states_at_300_K_per_cm3": 8.9e+18, "distance_to_the_next_conduction_band_of_its_spin_eV": 0.2, "hole_mass_mₑ": "over 50", "hole_masses_by_direction_mₑ": {"at 29° from [101]": "over 50", "along b": "over 50", "at 9° from [10−1]": "over 50"}, "hole_density_of_states_mass_mₑ": 24, "effective_density_of_valence_states_at_300_K_per_cm3": 2.9e+21, "distance_to_the_next_valence_band_of_its_spin_eV": 0.0}, "structure": {"cell": {"a": 9.051, "b": 5.088, "c": 17.226, "beta": 116.22}, "sites": [["Ca", "2a", 0, 0, 0], ["Ca", "4e", 0.3074, 0.0385, 0.2687], ["Fe", "2d", 0.5, 0, 0.5], ["Fe", "4e", 0.2018, 0.539, 0.3792], ["As", "4e", 0.0416, 0.5204, 0.1572], ["As", "4e", 0.4384, 0.5128, 0.5989], ["O", "4e", 0.0289, 0.6475, 0.6413], ["O", "4e", 0.0941, 0.1394, 0.5894], ["O", "4e", 0.1432, 0.581, 0.8484], ["O", "4e", 0.1917, 0.038, 0.7585], ["O", "4e", 0.2584, 0.5464, 0.5107], ["O", "4e", 0.4174, 0.201, 0.9164], ["O", "4e", 0.436, 0.6218, 0.6891], ["O", "4e", 0.4848, 0.7042, 0.8942]], "relaxed_in": "r²SCAN+U (U = 2.5 eV on Fe)", "starting_structure": "a calculated one from the Materials Project"}, "ground_state": {"method": "r²SCAN+U", "program": "dft", "energy_above_hull_meV_per_atom": 27, "magnetic_order": "antiferromagnetic"}, "notes_on_the_results": {"notes": ["Holes: 120 mₑ at 29° from [101], 510 along b and 1000 at 9° from [10−1], with a harmonic mean of 260. Their density-of-states mass, with all bands and valleys, is 23.9 mₑ. At the edge's own wavevector, the next band of its spin lies 0.01 eV lower. Among the states within 0.1 eV of the edge, that vertical distance falls to zero.", "The magnetic cell is twice as large as the crystal's primitive cell. That folds the bands, so the next band can be the same one, brought from another wavevector.", "The interpolation failed our checks on a uniform k-mesh of 40 points, so these masses are from one of 120, with any finer points near the band edges."], "on_the_method": {"known_error": "We have no test on magnets or on bands as narrow as its holes', whose masses depend strongly on the functional and the U, and whose real carriers often hop as small polarons."}}, "run_times": {"this_property": ["r²SCAN+U single point with band energies, 19 runs (104 atoms, 36 k-points, spin-polarised): from 7.0 min (bands at 17 k-points) to 55 min (bands at 160 k-points) on 16 vCPUs, summing to 11 h.", "BoltzTraP2, band interpolation and Boltzmann transport, 2 runs (104 atoms, 16 bands): 9 s (188 irreducible k-points) and 22 s (791 irreducible k-points) on 4 vCPUs (AMD EPYC).", "Together these used 178 vCPU-hours."]}}